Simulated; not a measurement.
{"material": "AuSn₄ with Ni on 1 of 4 Au sites and Pb on 5 of 16 Sn sites", "family": "alloyed compounds of solder joints and wire bonds", "design": {"compound": "AuSn4", "pad_additive": "Ni", "pad_percent": 30, "solder_additive": "Pb", "solder_percent": 30}, "formula": "Au3NiSn11Pb5", "started_from": "a measured structure of the plain compound (Journal of the Less Common Metals, 1984; Crystallography Open Database 1510307)", "space_group_of_that_start": "Aea2", "method": "r²SCAN, at 0 K, with the cell and atoms relaxed and without spin–orbit coupling", "check_against_measurements": {"summary": "For plain compounds the change of volume passed its check against diffraction, where differences between two missed by 1.6 percentage points (root mean square, 106 crystals), or 2.1 for those of Fe and Co (19). So did an additive's effect on it in alloys without Fe or Co, missing by 0.8 in 10 series. The heat was compared with calorimetry on 52 crystals, and on 11 additions, whose effects it missed by 3.7 kJ for each mole of atoms, against a bar of 2.5, and the energy above rivals is unchecked.", "properties": {"change of volume": {"bar": "missed, with an error in an additive's effect of 1.01 percentage points in alloys with Fe or Co, the only ones that missed, against a bar of 1 and 1.7 for predicting no change", "least_change_taken_as_resolved": "2.2 percentage points"}, "heat of reaction": {"bar": "missed, with an error in a change of 11 kJ for each mole of atoms, against a bar of 8 and 27 for predicting no change", "least_change_taken_as_resolved": "11.1 kJ/mol of atoms"}}}, "warnings": "The compound is in the lowest of the ordered structures that were tried, which isn't always the one that is known, and it may form only when hot or under pressure. Most measured compounds of Cu, Ni, Fe and Co give out more heat than is calculated, so a positive heat needn't mean that one doesn't form. The rivals are the elements and a list of binary compounds, calculated in the same way, with no solid solutions or ternary compounds. Phonons aren't tested.", "volume_change_on_forming_from_the_solid_elements_percent": -0.25, "heat_of_formation_kJ_per_mole_of_atoms": -6.64, "energy_above_its_rivals_kJ_per_mole_of_atoms": 3.55, "rivals_lowest_mixture_by_shares_of_the_atoms": {"Sn": 0.183, "Pb": 0.25, "AuSn2": 0.45, "Ni3Sn4": 0.117}, "largest_move_of_an_atom_on_relaxing_angstrom": 0.35, "largest_strain_of_the_cells_shape_percent": 0.8, "passes_the_test_of_stability": true, "test_of_stability": "On relaxing, no atom moves by over 0.6 Å and the cell's shape strains by at most 12%. The crystal also lies at most 5 kJ for each mole of atoms above its rivals, or, if the compound without additives already lies above its own rivals, at most 5 kJ more than that.", "volume_cubic_angstrom_per_atom": 26.041, "density_g_per_cm3": 9.537, "structure_before_relaxing": {"cell_angstrom": [[6.8177, 0.0, 0.0], [3.2251, 8.8032, 0.0], [3.2251, -1.1754, 8.7243]], "symbols": ["Au", "Au", "Pb", "Sn", "Pb", "Sn", "Pb", "Sn", "Sn", "Pb", "Au", "Ni", "Sn", "Sn", "Sn", "Sn", "Sn", "Pb", "Sn", "Sn"], "fractional_positions": [[0.0, 0.0, 0.0], [0.0, 0.5, -0.0], [0.2416, 0.1913, 0.0274], [0.2416, 0.6879, 0.8518], [0.2416, 0.5274, 0.1913], [0.2416, 0.3518, 0.6879], [0.7182, 0.48695, 0.31815], [0.7182, 0.65395, 0.82275], [0.7182, 0.31815, 0.98695], [0.7182, 0.82275, 0.15395], [-0.0, 0.5, 0.5], [0.0, -0.0, 0.5], [0.2416, 0.6913, 0.5274], [0.2416, 0.1879, 0.3518], [0.2416, 0.0274, 0.6913], [0.2416, 0.8518, 0.1879], [0.7182, 0.98695, 0.81815], [0.7182, 0.15395, 0.32275], [0.7182, 0.81815, 0.48695], [0.7182, 0.32275, 0.65395]]}, "structure_after_relaxing": {"cell_angstrom": [[6.7771, -0.0013, -0.0205], [3.2044, 8.7747, 0.0294], [3.1805, -1.1335, 8.743]], "symbols": ["Au", "Au", "Pb", "Sn", "Pb", "Sn", "Pb", "Sn", "Sn", "Pb", "Au", "Ni", "Sn", "Sn", "Sn", "Sn", "Sn", "Pb", "Sn", "Sn"], "fractional_positions": [[-0.00255, -0.00046, -0.01301], [-0.01023, 0.50347, -0.01579], [0.27053, 0.18189, 0.01778], [0.23695, 0.69175, 0.85458], [0.25094, 0.52259, 0.18846], [0.25654, 0.34968, 0.6848], [0.7223, 0.49891, 0.31931], [0.71046, 0.65582, 0.81902], [0.7482, 0.31017, 0.9791], [0.70372, 0.82566, 0.15092], [-0.01687, 0.50586, 0.52227], [-0.01111, 6e-05, 0.5142], [0.22669, 0.70976, 0.53393], [0.19715, 0.18447, 0.37324], [0.24728, 0.02295, 0.67107], [0.19067, 0.87322, 0.21587], [0.75658, 0.97159, 0.79414], [0.70973, 0.15394, 0.33066], [0.75078, 0.82419, 0.48469], [0.74063, 0.29489, 0.65518]]}, "additives_sites": "One ordered arrangement, the lowest that the learned potential PET-MAD found on relaxing candidates. It also gave the starting volume.", "run_times": ["search of arrangements with the learned potential PET-MAD (20 atoms): 75 s on 16 vCPUs (AMD EPYC).", "r²SCAN relaxation of the cell, 2 runs (20 atoms): 1,508 to 2,437 s each on 16 vCPUs (Intel Xeon).", "r²SCAN bands in the DFT code (20 atoms): 216 s on 16 vCPUs (Intel Xeon)."]}